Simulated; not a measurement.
{"formula": "CuSn(BO3)2", "space_group": "P-1", "property": "Bader charges", "method": {"name": "r²SCAN+U (U = 3 eV on Cu), with Bader's analysis of the density", "program": "our DFT code", "known_error": "In our tests on over 100 crystals, our DFT code's and VASP's mean charges of an element differed by 0.01 e in the median, and by about 0.3 e at most, in perchlorates, where our DFT code's match a calculation with all the electrons."}, "notes": ["A Bader charge is not an oxidation state: in a salt it's usually smaller, and in an alloy it also counts how the atoms share the space.", "Our own script averages the atoms' charges, and gives any maximum of the density on a bond between two like atoms of a non-metal or metalloid to those atoms.", "The values leave out spin–orbit coupling.", "The remaining notes are on the crystal's structure and ground state.", "In our tests on ten oxides and oxychlorides of divalent Cu, the gap in r²SCAN with a U missed measured ones by 0.4 eV on average, and was from 1.0 too narrow to 0.4 too wide.", "r²SCAN+U can choose the wrong magnetic order, or give one to a crystal that really has none."], "structure": {"cell": {"a": 4.665, "b": 4.695, "c": 5.516, "alpha": 89.06, "beta": 67.22, "gamma": 62.21}, "sites": [["Cu", "1a", 0, 0, 0], ["Sn", "1g", 0, 0.5, 0.5], ["B", "2i", 0.4792, 0.7734, 0.2542], ["O", "2i", 0.1997, 0.0602, 0.2468], ["O", "2i", 0.2212, 0.2301, 0.7488], ["O", "2i", 0.4621, 0.4919, 0.2674]], "relaxed_in": "r²SCAN+U (U = 3 eV on Cu)", "starting_structure": "a calculated one from the Alexandria database"}, "values": {"mean_charges_e": {"Cu": 1.34, "Sn": 2.65, "B": 2.42, "O": -1.47}, "mean_basin_volumes_Å3": {"Cu": 9.2, "Sn": 9.7, "B": 1.5, "O": 12.5}}, "ground_state": {"method": "r²SCAN+U", "program": "our DFT code", "energy_above_hull_meV_per_atom": 42, "magnetic_order": "antiferromagnetic"}, "run_times": {"this_property": ["Our DFT code, r²SCAN+U single point with Bader charges (20 atoms, 216 k-points, spin-polarised): 56 s on 16 vCPUs (AMD EPYC)."]}}